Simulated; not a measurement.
{"formula": "LiTlRuCl6", "space_group": "P312", "property": "effective masses", "method": {"name": "r²SCAN+rVV10 without spin–orbit coupling or phonons, as the bare bands' conductivity masses, averaged over each edge's carriers at 300 K", "program": "The DFT code and BoltzTraP2 26.3.1"}, "notes": ["A carrier's mass is the harmonic mean over directions.", "The distance to the next band is the least at one k-point, among the states within 0.1 eV of the edge.", "Spin–orbit coupling on its heavy atoms can change the masses markedly.", "The moments are held in their order, which a real crystal may have lost at 300 K. Another order, even of nearly the same energy, can halve or double a heavy mass.", "Values are capped at 50 mₑ. A heavier mass is only rough, and the interpolation's noise can make it far too light.", "The remaining notes are on the crystal's structure and ground state.", "Without a U, the gap in r²SCAN+rVV10 of a compound with moments on an open d shell can be several times too narrow.", "The magnetic orders were compared without spin–orbit coupling, which is strong on Ru, and can change which is lowest.", "r²SCAN+rVV10 can choose the wrong magnetic order, or give one to a crystal that really has none."], "caution": "Some of these results are doubtful; see the notes after them.", "structure": {"cell": {"a": 6.333, "c": 6.661}, "sites": [["Li", "1a", 0, 0, 0], ["Tl", "1d", "1/3", "2/3", 0.5], ["Ru", "1e", "2/3", "1/3", 0], ["Cl", "6l", 0.3533, 0.0489, 0.7955]], "relaxed_in": "r²SCAN+rVV10", "starting_structure": "a calculated one from the Alexandria database"}, "values": {"electron_mass_mₑ": 41, "electron_masses_by_direction_mₑ": {"in the ab plane": 37, "along c": "over 50"}, "electron_density_of_states_mass_mₑ": 24, "effective_density_of_conduction_states_at_300_K_per_cm3": 2.9e+21, "distance_to_the_next_conduction_band_of_its_spin_eV": 0.0, "hole_mass_mₑ": 16, "hole_masses_by_direction_mₑ": {"in the ab plane": 11, "along c": "over 50"}, "hole_density_of_states_mass_mₑ": 11, "effective_density_of_valence_states_at_300_K_per_cm3": 8.7e+20, "distance_to_the_next_valence_band_of_its_spin_eV": 0.45}, "ground_state": {"method": "r²SCAN+rVV10", "program": "dft", "energy_above_hull_meV_per_atom": 58, "magnetic_order": "antiferromagnetic"}, "notes_on_the_results": {"notes": ["Electrons: 37.4 mₑ in the ab plane and 53 along c, with a harmonic mean of 41.5. Their density-of-states mass, with all bands and valleys, is 23.6 mₑ. At the edge's own wavevector, the next band of its spin lies 0.12 eV higher. Among the states within 0.1 eV of the edge, that vertical distance falls to zero.", "Holes: 11.3 mₑ in the ab plane and 93 along c, with a harmonic mean of 15.9. Their density-of-states mass, with all bands and valleys, is 10.6 mₑ. At the edge's own wavevector, the next band of its spin lies 0.55 eV lower. Among the states within 0.1 eV of the edge, that vertical distance falls to about 0.45 eV.", "The gap of these bands, 0.47 eV, is well under HSE06's, 1.48, so their edges may be other states than the real ones, or have other shapes.", "The magnetic cell is twice as large as the crystal's primitive cell. That folds the bands, so the next band can be the same one, brought from another wavevector."], "on_the_method": {"known_error": "We have no test on magnets or on bands as narrow as its electrons' and holes', whose masses depend strongly on the functional, and whose real carriers often hop as small polarons."}}, "run_times": {"this_property": ["r²SCAN+rVV10 single point with band energies, 5 runs (18 atoms, 96 k-points, spin-polarised): from 16 s (bands at 24 k-points) to 5.3 min (bands at 320 k-points) on 16 vCPUs, summing to 10 min.", "BoltzTraP2, band interpolation and Boltzmann transport (18 atoms, 8 bands, 44 irreducible k-points): 5 s on 4 vCPUs (AMD EPYC).", "Together these used 2.7 vCPU-hours."]}}